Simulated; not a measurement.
{"material": "amorphous Ge₃₀Sb₁₀Se₆₀", "nominal_atomic_percent": {"Ge": 30.0, "Sb": 10.0, "Se": 60.0}, "how_its_cells_were_made": "A learned potential (a NEP) cooled 6 melts of about 100 atoms (starting temperature 1200 K) at 0.7 K/ps, under 0.3 GPa, and another, PET-MAD, annealed them. VASP, in r²SCAN+rVV10 without spin, then relaxed each glass's atoms and volume at 0 K. The melts were cooled under a load, which was chosen to bring six trial glasses near their measured densities. So fast a quench leaves more disorder than a real glass has, and the composition may really crystallise or unmix.", "cells": 6, "density": {"method": "The volume that VASP's r²SCAN+rVV10 gave after the learned potential's quench.", "known_error": "It was about 4% under the measured density in 32 chalcogenide glasses and films.", "g_per_cm3": 4.65}, "thermal_conductivity": {"method": "Calculated by the harmonic theory of Allen and Feldman, in r²SCAN+rVV10 without spin, by our plane-wave PAW DFT code. That relaxed each cell's atoms again at its volume, to 0.003 eV/Å, and found its force constants by perturbation theory, at 300 eV and Γ. They were interpolated to 4×4×4 wavevectors, with the long-ranged forces of the Born charges. Those forces are left out in cell 2, and the levels there are smeared by 0.05 eV. A mode's diffusivity sums its couplings to the others by the heat flux, and we gave that sum's delta function a Gaussian's standard deviation of 0.38 to 0.39 meV, which is four spacings of the lower half of the modes. The modes have Bose–Einstein statistics, and the structure is frozen at every temperature. Anharmonicity, the long free paths of sound waves, any electrons' heat and a film's interfaces are left out.", "known_error": "It usually reads low, and it failed its check on changes. For about 35 chalcogenide glasses and films at room temperature, it gave a median of about 0.75 of the measured value, and 0.6 to 1.15 for eight in ten. Most bulk selenides read about 0.7, as did Ge₂Sb₂Te₅, the best-measured film, while one laboratory's films and two Te-rich glasses mostly read high. It followed the changes among bulk Ge–Ga–Se glasses, but among like tellurides it did worse than assuming none. Other temperatures are unchecked, and many such glasses soften or crystallise below 600 K.", "numerical_tests": "In tests on about ten chalcogenide cells, another k-point moved the value at 300 K by up to 4%, and the recommended 500 eV by about 1% at most. Leaving out the Born charges' forces lowered it by 2 to 6%. VASP's force constants, with our own sum, gave 7% more in one cell. Twice the atoms moved GeSe₂'s by −1 ± 3%.", "at_300_k_w_per_m_k": 0.169, "its_standard_error_over_the_cells": 0.004, "by_cell_at_300_k_w_per_m_k": {"1": 0.172, "2": 0.152, "3": 0.174, "4": 0.168, "5": 0.179, "6": 0.17}, "thermal_diffusivity_at_300_k_mm2_per_s": 0.125, "by_temperature_w_per_m_k": {"100 K": 0.151, "150 K": 0.161, "200 K": 0.166, "250 K": 0.168, "300 K": 0.169, "400 K": 0.17, "500 K": 0.171, "600 K": 0.171}, "notes_on_the_results": {"cautions": ["Cell 2: Its response to a field was very uneven, or off by over 10% by the program's estimate, so it was run again without the field."]}}, "minimum_thermal_conductivity": {"method": "Cahill and Pohl's formula, for comparison, with the speeds of sound from Voigt's averages of VASP's r²SCAN+rVV10 elastic constants. For those a learned potential proposed how the ions follow a strain.", "known_error": "It reads high. For about 35 chalcogenides, the value at 300 K was a median 1.3 times the measured one, and 1.1 to 2.1 for eight in ten. Such cells' Young's moduli average about 14% under the measured ones, so the speeds are probably a little low.", "longitudinal_and_transverse_speeds_km_per_s": [2.42, 1.29], "at_300_k_w_per_m_k": 0.29, "at_high_temperature_w_per_m_k": 0.29}, "thermodynamics": {"method": "Our harmonic sums over the same r²SCAN+rVV10 modes of our DFT code, at constant volume.", "known_error": "They weren't checked against measurements. They leave out anharmonicity, expansion, the glass transition and the configurational entropy.", "heat_capacity_j_per_g_k": {"100 K": 0.216, "150 K": 0.256, "200 K": 0.275, "250 K": 0.286, "300 K": 0.292, "400 K": 0.298, "500 K": 0.301, "600 K": 0.303}, "vibrational_entropy_at_300_k_j_per_k_and_mole_of_atoms": 41.2, "zero_point_energy_mev_per_atom": 26.1}, "vibrations": {"method": "Our sums over the same harmonic r²SCAN+rVV10 modes and Allen–Feldman diffusivities of our DFT code, with the cells pooled. A participation ratio is 1 where all atoms share a mode's energy equally.", "known_error": "They weren't checked against measurements. In four cells of various glasses, VASP's wavenumbers agreed within about 5 cm⁻¹ (root mean square). So small a cell describes the lowest band poorly, and overstates a localised mode's participation ratio.", "columns": ["per cent of the modes", "their mean diffusivity in mm²/s", "per cent of the conductivity at 300 K", "their mean participation ratio at Γ", "per cent of the infrared intensity at Γ, by the Born charges of cells 1, 3, 4, 5 and 6"], "by_wavenumber_per_cm": {"0 to 20": [2.0, 0.566, 9.7, 0.38, 0.2], "20 to 40": [7.6, 0.324, 20.8, 0.47, 1.3], "40 to 60": [10.5, 0.232, 20.4, 0.47, 2.2], "60 to 80": [11.7, 0.173, 17.0, 0.47, 3.6], "80 to 100": [11.0, 0.132, 12.1, 0.45, 5.2], "100 to 120": [8.1, 0.098, 6.5, 0.41, 4.8], "120 to 140": [5.5, 0.06, 2.7, 0.25, 4.5], "140 to 160": [3.4, 0.036, 1.0, 0.14, 7.5], "160 to 180": [4.5, 0.042, 1.5, 0.15, 11.9], "180 to 200": [7.3, 0.042, 2.5, 0.19, 12.0], "200 to 220": [7.2, 0.034, 1.9, 0.19, 8.5], "220 to 240": [3.8, 0.019, 0.5, 0.09, 6.3], "240 to 260": [4.3, 0.029, 0.9, 0.12, 10.9], "260 to 280": [5.2, 0.031, 1.2, 0.12, 8.4], "280 to 300": [4.8, 0.024, 0.8, 0.1, 7.5], "300 to 320": [3.0, 0.02, 0.4, 0.08, 5.1], "320 to 340": [0.1, 0.0, 0.0, 0.03, 0.1]}}, "dielectric_response": {"method": "Perturbation theory in r²SCAN+rVV10 by our DFT code, on one shifted k-point, with the ions' part from the harmonic modes at Γ. One soft mode can dominate that part in a cell, so these are medians over cells 1, 3, 4, 5 and 6.", "known_error": "These weren't checked against measurements, and defect levels in a quenched cell's gap can inflate them. In 99 chalcogenide cells the electronic constant was a median 6% above that of a method in VASP, and the static one 9%. In cells 3, 4 and 6, the program warned that the k-points may be too few for this response.", "electronic_dielectric_constant": 8.79, "static_dielectric_constant": 15.9, "mean_born_charges_e": {"Ge": 2.4, "Sb": 2.86, "Se": -1.64}}, "run_times": ["r²SCAN+rVV10 relaxation, perturbation theory with a field and Allen–Feldman sums in our DFT code, 6 runs (100 atoms): 918 to 1,330 s each on 16 vCPUs (AMD EPYC).", "r²SCAN+rVV10 relaxation, perturbation theory and Allen–Feldman sums in our DFT code (100 atoms): 938 s on 16 vCPUs (AMD EPYC)."]}